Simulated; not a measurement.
{"formula": "Ca3Rh8In", "space_group": "R3m", "property": "plasma frequency and Fermi velocity", "method": {"name": "r²SCAN", "program": "The DFT code and BoltzTraP2 26.3.1", "known_error": "In our tests on 28 metals, its plasma frequencies missed the measured ones by 13% in the median and were mostly too high, most of all in the magnets Fe and FeSn, at 1.7 and 2.6 times the measured."}, "notes": ["BoltzTraP2 interpolated the bands from 728 irreducible k-points. The sums over the Fermi surface are at 300 K, without spin–orbit coupling. The plasma frequency is Drude's, unscreened. All electrons are taken to have one mean free path λ, which isn't calculated. Correlations that make electrons heavier are left out."], "values": {"plasma_frequency_eV": 4.14, "rms_fermi_velocity_1e5_m_per_s": 3.59, "resistivity_times_mean_free_path_1e-16_ohm_m2": 11.0, "lowest_plasma_frequency_eV": 3.91, "highest_plasma_frequency_eV": 4.26, "resistivity_times_mean_free_path_along_best_axis_1e-16_ohm_m2": 10.5, "resistivity_times_mean_free_path_along_worst_axis_1e-16_ohm_m2": 12.2}, "structure": {"cell": {"a": 5.27, "c": 25.792}, "sites": [["Ca", "3a", 0, 0, 0], ["Ca", "3a", 0, 0, 0.1257], ["Ca", "3a", 0, 0, 0.5014], ["Rh", "3a", 0, 0, 0.3129], ["Rh", "3a", 0, 0, 0.8128], ["Rh", "9b", 0.1658, 0.8342, 0.8979], ["Rh", "9b", 0.1676, 0.8324, 0.3949], ["In", "3a", 0, 0, 0.6259]], "relaxed_in": "r²SCAN", "starting_structure": "a calculated one from the Alexandria database"}, "ground_state": {"method": "r²SCAN", "program": "dft", "energy_above_hull_meV_per_atom": 45, "magnetic_order": "none"}, "notes_on_the_results": {"notes": ["The plasma frequency is 4.26 eV in the ab plane and 3.91 along c, with a root mean square of 4.14. On their own k-mesh, these sums have 0.88 states per eV and atom at the Fermi level.", "The resistivity times λ is 10.5 × 10⁻¹⁶ Ω m² in the ab plane and 12.2 along c, with a harmonic mean of 11.0."]}, "run_times": {"this_property": ["r²SCAN single point with band energies (12 atoms, 256 k-points, bands at 48 k-points): 29 s on 4 vCPUs (AMD EPYC).", "r²SCAN single point with band energies, 6 runs (12 atoms, 256 k-points): from 22 s (bands at 132 k-points) to 42 s (bands at 320 k-points) on 16 vCPUs (AMD EPYC), summing to 3.5 min.", "BoltzTraP2, band interpolation and Boltzmann transport, 4 runs (12 atoms, 15 bands): from 5 s (48 irreducible k-points) to 9 s (728 irreducible k-points) on 4 vCPUs (AMD EPYC), summing to 27 s.", "Together these used 59 vCPU-minutes."]}}